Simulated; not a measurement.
{"formula": "CaHfN2", "space_group": "R-3m", "property": "spin–orbit splittings at the band edges", "method": {"name": "r²SCAN with spin–orbit coupling", "program": "dft", "known_error": "In our tests on 11 semiconductors with no atom heavier than tellurium, r²SCAN's split-off energies were typically 5% under the measured ones (in Carrier and Wei, arXiv:cond-mat/0403409), while its gaps are usually too narrow, and its spin splittings have had only one test against measurement (Sakano et al., arXiv:1205.3005)."}, "notes": ["The bands, and so the gap, were made self-consistent with spin–orbit coupling, with no atom moved.", "The crystal has an inversion, which with time reversal keeps every level twofold, so no band's spins are split.", "Coordinates of k are in the reciprocal axes of the conventional cell."], "structure": {"cell": {"a": 3.279, "c": 16.746}, "sites": [["Ca", "3a", 0, 0, 0], ["Hf", "3b", 0, 0, 0.5], ["N", "6c", 0, 0, 0.2376]], "relaxed_in": "r²SCAN", "starting_structure": "a calculated one from the Materials Project"}, "values": {"r²SCAN_gap_without_the_coupling_eV": 0.87, "r²SCAN_gap_with_the_coupling_eV": 0.83, "valence_top_at": "Γ", "conduction_bottom_at": "zone-boundary point k = (0, 0.5, 1)", "valence_spin_splitting_meV": 0, "valence_spin_splitting_coefficient_α_eV_Å": 0, "conduction_spin_splitting_meV": 0, "conduction_spin_splitting_coefficient_α_eV_Å": 0}, "ground_state": {"method": "r²SCAN", "program": "dft", "energy_above_hull_meV_per_atom": 0, "magnetic_order": "none"}, "notes_on_the_results": {"notes": ["Without the coupling, the valence edge at Γ has three levels within 255 meV. With it, the second pair of levels there lies 84 meV lower than the first, and the third 298 meV lower. The closest fit to one threefold level has a split-off energy of 116 meV. That doesn't count as a value, since the fit misses one of the levels by 16 meV.", "Without the coupling, the conduction edge isn't a threefold level that lies clear of the other bands, so it gets no split-off energy.", "The remaining notes are on the crystal's structure and ground state.", "At its size, the gap in r²SCAN is typically 20 to 40% too narrow, by our tests, and can be under half the real one."]}, "run_times": {"this_property": ["r²SCAN+SOC single point with band energies (4 atoms, 256 k-points, with a search for the band edges over many further k-points): 11 s on 4 vCPUs (AMD EPYC)."]}}